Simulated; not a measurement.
{"formula": "BiSbO4", "space_group": "C2/c", "property": "point defect", "of": {"defect": "interstitial Sb"}, "method": {"name": "r²SCAN supercell at one k-point, searched from several starting structures in PBEsol, corrected for its size, and set against HSE06's band edges", "program": "VASP 6.6.1, with our DFT code for the band edges and the permittivity, and pydefect 0.10.1 for the correction", "known_error": "This sort of defect wasn't checked systematically, but donors' levels deeper than 0.1 eV were 0.4 eV from measured ones on average, and anion vacancies' 0.6 eV; formation energies were 0.5 eV off for Schottky and Frenkel pairs, nearly all in halides, and a like calculation of neutral oxygen vacancies was 0.8 eV off."}, "notes": ["Charges from +5 to +1 were calculated, in a supercell of 60 atoms whose images lie 9.5 Å apart. There, at one mean-value k-point, away from Γ, VASP relaxed 19 defect structures with PBEsol, and then, with r²SCAN, the best at each charge that the defect held. A relaxation stops, often at its first step in the second functional, once it is predicted to gain under 4 meV more in the first or 8 meV in the second, and that gain is counted. One that runs out of steps may have up to 50 meV left. The size correction (after Kumagai and Oba) uses a static permittivity of 15 to 25 by axis.", "The remaining notes are on the crystal's structure and ground state.", "With spin–orbit coupling a gap in r²SCAN is usually too narrow, so it needn't be nearer the real one than the gap without."], "caution": "Some of these results are doubtful; see the notes after them.", "values": {"host_band_gap_eV": 4.29, "stable_charges": [5, 3, 2, 1, 0], "further_charges_may_be_stable": true, "transition_levels": [{"charges": "+5/+3", "above_valence_band_eV": 1.41, "below_conduction_band_eV": 2.88}, {"charges": "+3/+2", "above_valence_band_eV": 3.33, "below_conduction_band_eV": 0.97}, {"charges": "+2/+1", "above_valence_band_eV": 3.38, "below_conduction_band_eV": 0.91}, {"charges": "+1/0", "above_valence_band_eV": null, "below_conduction_band_eV": null}], "formation_energy_with_fermi_level_at_valence_band_top_eV": {"+5": -7.26, "+4": -5.35, "+3": -4.44, "+2": -1.12, "+1": 2.26, "0": null}, "formation_energy_with_fermi_level_in_mid_gap_eV": 2.0, "growth_for_these_energies": {"favours_the_defect": "most", "chemical_potentials_from_elements_at_0_K_eV": {"Sb": -0.17}, "in_equilibrium_with": ["elemental Bi", "solid Sb₂O₃ from the Materials Project"]}, "opposite_growth": {"chemical_potentials_from_elements_at_0_K_eV": {"Sb": -3.06}, "in_equilibrium_with": ["O₂ gas at 1000 K and 1 bar", "solid Bi₃SbO₇ from the Materials Project"], "adds_to_formation_energy_eV": 2.9}, "unpaired_electrons": {"+5": 0, "+3": 0, "+2": 1, "+1": 0}, "capture_of_a_carrier": {"charge_before": 2, "captures": "hole", "zero_phonon_line_eV": 3.33, "relaxation_energy_eV": 0.72, "mean_phonon_energy_meV": 47, "huang_rhys_factor": 15.5, "classical_barrier_to_nonradiative_capture_eV": 2.35, "emission_peak_if_radiative_eV": 2.6, "emission_width_at_300_K_eV": 0.51}}, "structure": {"cell": {"a": 12.056, "b": 4.917, "c": 5.507, "beta": 104.96}, "sites": [["Bi", "4e", 0, 0.2379, 0.25], ["Sb", "4c", 0.25, 0.25, 0], ["O", "8f", 0.0963, 0.0921, 0.9614], ["O", "8f", 0.1879, 0.4599, 0.6828]], "relaxed_in": "r²SCAN", "starting_structure": "a measured one from the Crystallography Open Database"}, "ground_state": {"method": "r²SCAN", "program": "our DFT code", "energy_above_hull_meV_per_atom": 0, "magnetic_order": "none"}, "notes_on_the_results": {"notes": ["Aligned by the mean electrostatic potential, HSE06's valence-band top lies 0.77 eV below r²SCAN's, and its conduction-band bottom 0.23 eV above r²SCAN's, whose gap is 3.29 eV with the supercell's settings. These values leave out spin–orbit coupling, which narrows the ground state's gap by 0.19 eV. Unless it is said below, a deep level stays put while those edges move, so its depth changes by that edge's shift.", "The level (+5/+3) takes more than one electron at once (negative U), and there the charge +4 lies 0.50 eV higher. The level (+1/0) isn't settled: at a charge of 0, its electron might trap itself in so polar a crystal, and no distortion that would trap it was calculated. It isn't known whether the defect can turn negative.", "At a charge of +3, it has 4 O at 1.93 to 2.09 Å, and one Bi atom has moved 1.3 Å away from it. At a charge of +2, with one unpaired electron and 48% of the atoms' spin on one Bi and one Sb, it has 4 O at 1.99 to 2.15 Å, and one Bi atom has moved 1.2 Å away from it. At a charge of +1, it has 4 O at 2.04 to 2.43 Å, and one Bi atom has moved 1.3 Å away from it. At a charge of +5, it has 6 O at 1.93 to 2.03 Å.", "From its element at 0 K, whatever else that would form, it costs 0.17 eV less.", "At a charge of +2 the defect can capture a hole from the valence-band top, which frees 3.33 eV. The atoms then move, by 4.3 amu^½ Å in mass-weighted distance, and give 0.72 eV to phonons, so the emission peaks at 2.60 eV. Of that relaxation, 0.29 eV is the correction for the cell's size, mostly for the ions' polarisation beyond it. The motion and its forces are only those within the cell. By the forces that set off that motion, the phonons' mean energy is 47 meV, and so the Huang–Rhys factor is 16. That makes the band 0.43 eV wide at half its height in the cold, and 0.51 eV at 300 K. The two states' parabolas cross 2.3 eV up, which is the classical barrier to capture without light. Any error in HSE06's gap passes into these energies. Stiff modes rule the phonons' mean energy, so the Huang–Rhys factor is a lower bound. The hole is taken from its band's edge, though by this method it first traps itself in this crystal, by 0.43 eV, which would lower the zero-phonon line by as much. In our tests in GaN, this method's emission peaks were 0.15 to 0.9 eV too low.", "At a charge of +5 the correction for the cell's size is 4.4 eV. It takes the charge as a point, and hasn't been tested here at so high a charge, so what rests on that state is less sure than usual.", "These further numbers aren't settled. With a calculated band mass of 0.76 free-electron masses, a hydrogen-like model would bind the electron at a charge of 0 by roughly 0.028 eV.", "These numbers aren't settled, and are only for information. With the Fermi level at the valence-band top, the formation energy came out at 6.53 eV or less at a charge of 0. A bound isn't a run's energy, but that of the next charge with a weakly bound carrier added.", "O₂ is taken as no richer than at 1000 K and 1 bar, and all else is at 0 K. With the Fermi level less than 1.48 eV above the valence-band top its energy is below zero, so it would form until it had pushed the Fermi level back.", "The size correction reaches 4.4 eV, so the energy at a charge of +5, +4 and +3 is less sure. The charge +2 is stable by only 0.03 eV, which is within this method's error, so it may not be stable at all. Each charge's spin was chosen at a k-point that splits degenerate levels, and in PBEsol unless another came close there, so a higher one may be the true one. Only its likeliest places were calculated, so a lower one may have been missed. Only the nearest neighbours are listed, so longer bonds may be left out. In such a compound of Bi, HSE06's gap may be too wide as well as too narrow, and the levels' depths err with it. The edges' error also passes into the formation energies of charged states, and of those with a shallow or localised carrier.", "The remaining notes are on the crystal's structure and ground state.", "Without spin–orbit coupling, a wide gap in r²SCAN of an oxide of Bi is typically within about 10% of the measured edge of absorption."]}, "run_times": {"this_property": ["Our DFT code, r²SCAN single point (12 atoms, 60 k-points): 7 s on 4 vCPUs (AMD EPYC).", "Our DFT code, HSE06 single point with band energies (12 atoms, 48 k-points, bands at 1 k-point): 37 s on 16 vCPUs (AMD EPYC).", "Our DFT code, r²SCAN single point with band energies (12 atoms, 120 k-points, bands at 4 k-points): 11 s on 4 vCPUs (AMD EPYC).", "Our DFT code, r²SCAN DFPT Γ-point phonons, permittivity and Born charges with their ground state (12 atoms, 60 k-points, further k-points of its own for the field's response): 15 s on 16 vCPUs (AMD EPYC).", "pydefect, finite-size charge corrections, 27 runs: 2 to 3 s each on 4 vCPUs (AMD EPYC), summing to 66 s.", "Its runs, timed or not, include those on the perfect crystal, and any on an element, but not those behind its hull of competing phases."]}}